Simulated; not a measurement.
{"formula": "Cs4I3Br", "space_group": "Cmmm", "property": "spin–orbit splittings at the band edges", "method": {"name": "r²SCAN with spin–orbit coupling", "program": "dft", "known_error": "In our tests on 11 semiconductors with no atom heavier than tellurium, r²SCAN's split-off energies were typically 5% under the measured ones (in Carrier and Wei, arXiv:cond-mat/0403409), while its gaps are usually too narrow, and its spin splittings have had only one test against measurement (Sakano et al., arXiv:1205.3005)."}, "notes": ["The bands, and so the gap, were made self-consistent with spin–orbit coupling, with no atom moved.", "The crystal has an inversion, which with time reversal keeps every level twofold, so no band's spins are split.", "The remaining notes are on the crystal's structure and ground state.", "The gap of a halide in r²SCAN+rVV10 is typically 25 to 35% too narrow, by our tests.", "With spin–orbit coupling a gap in r²SCAN+rVV10 is usually too narrow, so it needn't be nearer the real one than the gap without."], "caution": "Some of these results are doubtful; see the notes after them.", "structure": {"cell": {"a": 10.701, "b": 15.131, "c": 5.349}, "sites": [["Cs", "4g", 0.2382, 0, 0], ["Cs", "4j", 0, 0.2437, 0.5], ["I", "2c", 0.5, 0, 0.5], ["I", "4e", 0.25, 0.25, 0], ["Br", "2d", 0, 0, 0.5]], "relaxed_in": "r²SCAN+rVV10", "starting_structure": "a calculated one from the Alexandria database"}, "values": {"r²SCAN_gap_without_the_coupling_eV": 4.53, "r²SCAN_gap_with_the_coupling_eV": 4.25, "valence_top_at": "Γ", "conduction_bottom_at": "Γ", "valence_spin_splitting_meV": 0, "valence_spin_splitting_coefficient_α_eV_Å": 0, "conduction_spin_splitting_meV": 0, "conduction_spin_splitting_coefficient_α_eV_Å": 0}, "ground_state": {"method": "r²SCAN+rVV10", "program": "dft", "energy_above_hull_meV_per_atom": 47, "magnetic_order": "none"}, "notes_on_the_results": {"notes": ["Without the coupling, the valence edge at Γ has three levels within 63 meV. With it, the second pair of levels there lies 40 meV lower than the first, and the third 116 meV lower. The closest fit to one threefold level has a split-off energy of 85 meV. That doesn't count as a value, since without the coupling another level lies only 62 meV beyond them, and may be among those pairs.", "Without the coupling, the conduction edge isn't a threefold level that lies clear of the other bands, so it gets no split-off energy."]}, "run_times": {"this_property": ["r²SCAN single point, 2 runs (8 atoms): 8 s (96 k-points) and 12 s (24 k-points) on 4 vCPUs.", "r²SCAN single point with band energies, 2 runs (8 atoms, 24 k-points): 13 s (bands at 4 k-points) and 31 s (bands at 48 k-points) on 4 vCPUs (Intel Xeon).", "r²SCAN+SOC single point with band energies (8 atoms, 24 k-points, with a search for the band edges over many further k-points): 16 s on 16 vCPUs (Intel Xeon).", "Together these used 8.5 vCPU-minutes."]}}